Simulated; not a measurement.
{"formula": "LaTeBr", "space_group": "Pnma", "property": "electric field gradients and quadrupole couplings", "method": {"name": "r²SCAN+rVV10", "program": "dft", "known_error": "In our tests on 74 crystals, 83 quadrupole couplings of various elements lay typically 10% from the measured ones, and within 25% four times in five, though small ones can be far off."}, "notes": ["The gradients are for atoms at rest. Vzz is the tensor's principal value of largest size. A coupling is the size of eQVzz/h, for the isotope's tabulated quadrupole moment Q (Stone, IAEA, INDC(NDS)-0833, 2021).", "Spin–orbit coupling is left out, which can move the gradients at and beside Te. In our tests it moved some heavy elements' by next to nothing, and Bi's in Bi₂Se₃ by over half.", "The remaining notes are on the crystal's structure and ground state.", "With spin–orbit coupling a gap in r²SCAN+rVV10 is usually too narrow, so it needn't be nearer the real one than the gap without."], "caution": "The crystal's structure or ground state is in some doubt; see the notes after the results.", "structure": {"cell": {"a": 8.146, "b": 4.596, "c": 9.696}, "sites": [["La", "4c", 0.2492, 0.25, 0.1346], ["Te", "4c", 0.4602, 0.25, 0.8314], ["Br", "4c", 0.3636, 0.25, 0.4402]], "relaxed_in": "r²SCAN+rVV10", "starting_structure": "a guess, made by putting other elements into another crystal's structure, and relaxing or resizing it with learned potentials"}, "values": {"sites": {"La": {"Vzz_1e21_V_per_m2": 1.02, "asymmetry": 0.37, "isotope": "139La", "quadrupole_coupling_size_MHz": 5.11, "highest_NQR_line_MHz": 1.08}, "Te": {"Vzz_1e21_V_per_m2": -8.21, "asymmetry": 0.16}, "Br": {"Vzz_1e21_V_per_m2": 8.62, "asymmetry": 0.23, "Vzz_axis": "at 43° to its shortest bond (to La)", "isotope": "79Br", "quadrupole_coupling_size_MHz": 64.4, "highest_NQR_line_MHz": 32.5}}}, "ground_state": {"method": "r²SCAN+rVV10", "program": "dft", "energy_above_hull_meV_per_atom": 0, "magnetic_order": "none"}, "notes_on_the_results": {"notes": ["By Löwdin's projections, Br's p orbital along the axis of Vzz holds 1.73 electrons, and the two across it 1.80 each on average. These counts move charge from anions to cations, so they compare only between sites with like neighbours, and to about 0.03 electron. In our tests an imbalance of under 0.2 electron followed the gradient poorly.", "The remaining notes are on the crystal's structure and ground state.", "At its size, the gap in r²SCAN+rVV10 is typically 20 to 40% too narrow, by our tests, and can be under half the real one."]}, "run_times": {"this_property": ["r²SCAN+rVV10 single point with electric field gradients (12 atoms, 108 k-points): 45 s on 4 vCPUs (Intel Xeon).", "r²SCAN+rVV10 single point (12 atoms, 108 k-points): 62 s on 4 vCPUs (Intel Xeon).", "Together these used 7.1 vCPU-minutes."]}}